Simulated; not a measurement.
{"formula": "K4Nb6O17", "space_group": "Pnma", "property": "a calculation that gave no result", "of": "each d shell's own U and V, and the gap and moments with them", "method": {"name": "linear response for U and V, starting from the crystal as relaxed in r²SCAN", "program": "dft", "settings": {"element": "Nb"}, "in_general": "U, the repulsion within a d shell, and V, that with the ligands' p shells, come from their occupations' response to shifted levels, self-consistently in PBEsol, on the ground state's structure and magnetic order. A U belongs to its functional and orbitals, here the 2+ ions'. Gaps missed measured ones by 0.7 eV on average. A 3d oxide's valence top can be falsely O p, as in LiCoO₂. The DFT code calculates the states, their responses and each U and V. Our own scripts take means, gaps and orbitals' shares from its outputs, and the middle of any V that it gives only as a range."}, "notes": ["Its times may leave out other runs that it had begun."], "structure": {"cell": {"a": 33.088, "b": 7.829, "c": 6.496}, "sites": [["K", "4c", 0.0192, 0.25, 0.2214], ["K", "4c", 0.084, 0.25, 0.6629], ["K", "4c", 0.2174, 0.25, 0.3479], ["K", "4c", 0.281, 0.25, 0.8466], ["Nb", "4c", 0.4051, 0.25, 0.3574], ["Nb", "4c", 0.4514, 0.25, 0.8143], ["Nb", "8d", 0.1259, 0.0069, 0.2341], ["Nb", "8d", 0.1748, 0.0025, 0.7907], ["O", "4c", 0.0036, 0.25, 0.6286], ["O", "4c", 0.1199, 0.25, 0.211], ["O", "4c", 0.1694, 0.25, 0.7727], ["O", "4c", 0.3424, 0.25, 0.2813], ["O", "4c", 0.3805, 0.25, 0.6946], ["O", "4c", 0.4296, 0.25, 0.1056], ["O", "4c", 0.4545, 0.25, 0.5107], ["O", "8d", 0.068, 0.5118, 0.3057], ["O", "8d", 0.1087, 0.5125, 0.9091], ["O", "8d", 0.1488, 0.0033, 0.4937], ["O", "8d", 0.1793, 0.5018, 0.0889], ["O", "8d", 0.2255, 0.5238, 0.707]], "relaxed_in": "r²SCAN", "starting_structure": "a measured one from the Crystallography Open Database"}, "notes_on_the_results": {"notes": ["The calculation needed more memory than a run is given here."]}, "run_times": {"this_calculation": ["PBEsol+U+V self-consistent Hubbard parameters by DFPT with ground states and bands, out of memory (108 atoms, 4 k-points, 4-point q-mesh): 2.5 h on 60 vCPUs (Intel Xeon)."]}}